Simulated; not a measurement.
{"formula": "TlFe2S2", "space_group": "Cmcm", "property": "orbital make-up of the electronic states", "method": {"name": "r²SCAN, with Löwdin's projections of the states", "program": "our DFT code", "known_error": "In our tests on 61 crystals, our DFT code and VASP agreed within 0.05 eV on a centre and 1 point on a share nine times in ten, but another choice of orbitals often changes a share by 10 to 60% of itself, and typically moves a centre by 0.1 eV, or by 0.3 for an early metal's d and 0.7 for a metal's p."}, "notes": ["Our DFT code projects the states on free atoms' orbitals, made orthogonal by Löwdin's method, and our own script averages over energy, so counts and shares are approximate.", "A shell's centre is the mean energy of the middle 80% of its filled states, over all its element's atoms, and its marks are the means around their 10% and 90% points. Its count includes its share of the bonds, so a formally empty shell has one too.", "Energies are from the valence-band top, and states are counted down to −12 eV, or −17 for Tl 6s, Tl 6p and S 3p. A shell may have gaps between its marks, so its centre is a mean and needn't be a level. Weight in a distant band can pull a mark far out, and the centre too.", "The shares of the highest filled and the lowest empty state are means over any states that are degenerate with them. Those within 0.3 eV can differ, since a flatter band nearby can outweigh that state.", "The rest of the states lies in shells that aren't named, such as most elements' outer s, or in no orbital, as between the atoms. Most metals' empty p shells aren't projected on, so their neighbours' counts and shares take in part of that weight.", "These states are calculated without spin–orbit coupling, which would split Tl 6p.", "The remaining notes are on the crystal's structure and ground state.", "In square sheets of Fe in tetrahedra, r²SCAN gives moments that are too large, and often a gap. Real crystals with such sheets are mostly metals, with smaller moments or, as in FeSe and LiFeAs, no magnetic order.", "r²SCAN can choose the wrong magnetic order, or give one to a crystal that really has none.", "r²SCAN puts the magnetic metals Cr, Fe and Co too low in energy beside many of their compounds, so this crystal's energy above the hull may be too high."], "caution": "The crystal's structure or ground state is in some doubt; see the notes after the results.", "structure": {"cell": {"a": 5.352, "b": 13.773, "c": 5.327}, "sites": [["Tl", "4c", 0, 0.2444, 0.25], ["Fe", "8e", 0.2325, 0, 0], ["S", "4c", 0, 0.5935, 0.25], ["S", "4c", 0, 0.8894, 0.25]], "relaxed_in": "r²SCAN", "starting_structure": "a calculated one from the Materials Project"}, "values": {"filled_shells": {"Tl 6s": {"electrons_per_atom": 1.9, "centre_eV": -5.92, "lower_mark_eV": -7.8, "upper_mark_eV": -3.5}, "Tl 6p": {"electrons_per_atom": 1.0, "centre_eV": null, "lower_mark_eV": null, "upper_mark_eV": -1.4}, "Fe 3d": {"electrons_per_atom": 6.6, "centre_eV": -3.09, "lower_mark_eV": -5.5, "upper_mark_eV": -1.0}, "S 3p": {"electrons_per_atom": 4.8, "centre_eV": -4.75, "lower_mark_eV": -6.8, "upper_mark_eV": -1.8}}, "shares_within_0.3_eV_of_the_valence_band_top_percent": {"Fe 3d": 91, "S 3p": 3, "Tl 6p": 1, "the rest": 6}, "shares_within_0.3_eV_of_the_conduction_band_bottom_percent": {"Fe 3d": 69, "Tl 6p": 12, "S 3p": 9, "the rest": 10}, "shares_of_the_highest_filled_state_percent": {"Fe 3d": 91, "S 3p": 4, "the rest": 4}, "shares_of_the_lowest_empty_state_percent": {"Fe 3d": 72, "Tl 6p": 10, "S 3p": 9, "the rest": 8}}, "ground_state": {"method": "r²SCAN", "program": "our DFT code", "energy_above_hull_meV_per_atom": 19, "magnetic_order": "antiferromagnetic", "kind_of_order_is_decided_in_this_method": false}, "notes_on_the_results": {"notes": ["Part of Tl 6p lies far down, among the s bands, which pull its lower mark down to −14.6 eV, and can pull its centre too, which comes out at −6.21 eV, so neither is given as a value.", "The remaining notes are on the crystal's structure and ground state.", "The crystal's relaxation began in space group I4/mmm with 5 atoms in the primitive cell, and didn't keep that symmetry.", "The magnetic order is undecided, since the states that were compared may fill their orbitals differently.", "Against the structure on which the magnetic orders were first compared, the lowest one's relaxation strains the crystal by up to 2.0% and shifts atoms by up to 0.16 Å."]}, "run_times": {"this_property": ["Our DFT code, r²SCAN single point with density of states (20 atoms, 90 k-points, 528-point k-mesh for the density of states, spin-polarised): 67 s on 16 vCPUs (AMD EPYC)."]}}